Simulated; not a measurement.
{"formula": "BiSc2TaO8", "space_group": "Cmmm", "property": "electric field gradients and quadrupole couplings", "method": {"name": "r²SCAN", "program": "dft", "known_error": "In our tests on 74 crystals, 83 quadrupole couplings of various elements lay typically 10% from the measured ones, and within 25% four times in five, though small ones can be far off."}, "notes": ["The gradients are for atoms at rest. Vzz is the tensor's principal value of largest size. A coupling is the size of eQVzz/h, for the isotope's tabulated quadrupole moment Q (Stone, IAEA, INDC(NDS)-0833, 2021, and for Bi arXiv:2503.19488). A site's number counts its element's sites in the structure's order. The gradients are calculated with harder PAW data than usual, which can change the gradients at elements other than Bi by about a tenth.", "Spin–orbit coupling is left out, which can move the gradients at and beside Bi and Ta. In our tests it moved some heavy elements' by next to nothing, and Bi's in Bi₂Se₃ by over half."], "caution": "Some of these results are doubtful; see the notes after them.", "values": {"sites": {"Bi": {"Vzz_1e21_V_per_m2": -34.9, "asymmetry": 0.61, "Vzz_axis": "along a (towards a neighbouring O)", "isotope": "209Bi", "quadrupole_coupling_size_MHz": 357, "highest_NQR_line_MHz": 57.6}, "Sc": {"Vzz_1e21_V_per_m2": -2.39, "asymmetry": 0.04, "isotope": "45Sc", "quadrupole_coupling_size_MHz": 12.7, "highest_NQR_line_MHz": 2.73}, "Ta": {"Vzz_1e21_V_per_m2": 24.7, "asymmetry": 0.56, "isotope": "181Ta", "quadrupole_coupling_size_MHz": 1892, "highest_NQR_line_MHz": 392}, "O1": {"Vzz_1e21_V_per_m2": 13.3, "asymmetry": 0.13, "isotope": "17O", "quadrupole_coupling_size_MHz": 8.25, "highest_NQR_line_MHz": 2.47}, "O2": {"Vzz_1e21_V_per_m2": 1.22, "asymmetry": 0.86, "isotope": "17O", "quadrupole_coupling_size_MHz": 0.758, "highest_NQR_line_MHz": 0.205}, "O3": {"Vzz_1e21_V_per_m2": 8.06, "asymmetry": 0.63, "isotope": "17O", "quadrupole_coupling_size_MHz": 4.99, "highest_NQR_line_MHz": 1.4}}}, "structure": {"cell": {"a": 6.67, "b": 6.898, "c": 6.452}, "sites": [["Bi", "2a", 0, 0, 0], ["Sc", "4l", 0, 0.5, 0.2584], ["Ta", "2d", 0, 0, 0.5], ["O", "4g", 0.3051, 0, 0], ["O", "4h", 0.2951, 0, 0.5], ["O", "8n", 0, 0.1911, 0.2641]], "relaxed_in": "r²SCAN", "starting_structure": "a calculated one from the Alexandria database"}, "ground_state": {"method": "r²SCAN", "program": "dft", "energy_above_hull_meV_per_atom": 59, "magnetic_order": "none"}, "notes_on_the_results": {"notes": ["By Löwdin's projections, Bi's p orbital along the axis of Vzz holds 0.55 electrons, and the two across it 0.54 each on average. These counts move charge from anions to cations, so they compare only between sites with like neighbours, and to about 0.03 electron. In our tests an imbalance of under 0.2 electron followed the gradient poorly.", "Where the asymmetry is near 1, Vzz's sign and axis say little.", "The remaining notes are on the crystal's structure and ground state.", "At its size, the gap in r²SCAN is typically 20 to 40% too narrow, by our tests, and can be under half the real one."]}, "run_times": {"this_property": ["r²SCAN single point with electric field gradients (12 atoms, 256 k-points, 800 eV cutoff): 29 s on 4 vCPUs (AMD EPYC).", "r²SCAN single point (12 atoms, 256 k-points): 19 s on 4 vCPUs (AMD EPYC).", "Together these used 3.2 vCPU-minutes."]}}